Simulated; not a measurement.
{"step": "Mo(acac)3* → Mo(acac)2* + acac*", "covered_by": "O*, 16 in the cell, or 9.1 a nm²", "abbreviations": {"acac": "acetylacetonate, C5H7O2"}, "face": "Mo(110)", "about": "Part of a network of reactions for the thermal atomic layer deposition of Mo on itself. The slab was cut from the crystal at rev-vdW-DF2's lattice (a = 3.149 Å), and is 6.7 Å thick, with its lowest 50% of atoms held. In rev-vdW-DF2's tests of this slab with Cl, CO and an adatom, a finer k-mesh than the energies' moved an energy of adsorption by up to 0.03 eV (1.5%), a wider cell (where the site was the same) by 0.02 eV (0.8%), and more held layers by 0.02 eV (0.9%), where the percentages are of those energies' mean size. ", "method": "Plane-wave PAW DFT in our DFT code. rev-vdW-DF2 made the structures and vibrations, from starts that learned potentials proposed, and r²SCAN+rVV10, optB88-vdW and RPBE are single points on those structures. optB88-vdW is close kin to rev-vdW-DF2, so their agreement shows little. RPBE has no dispersion, so it binds large fragments too weakly, to the slab and to each other. A star marks what is adsorbed. Energies are electronic, with no zero-point energy unless they say so. PET-MAD ran with D3 dispersion. The slab is Mo100, with its lowest 50 atoms held, in a cell of 1.75 nm² by 27.5 Å, with a dipole correction. Its k-mesh is 2×2 shifted for structures and 3×3 for energies, which are extrapolated from a Gaussian smearing of 0.2 eV. Each energy had a search for lower electronic states. rev-vdW-DF2's also tested for a magnet, and the other methods have spin only where it found one. In a bond or a structure the slab's atoms are marked (s) and the layer's (l), and z is from the slab's highest atom under the layer alone. Atoms count as bonded within 1.22 times the sum of their covalent radii plus 0.1 Å, and hollows of different stacking aren't told apart. Wavenumbers are with the slab held still, so by the reduced mass the stretch of a bond to one of its atoms is too low, by up to about half where that atom is much the lighter. The layer is held still too, so the stretch of a heavy atom's bond to one of its light atoms can be several times too low. The layer's copies are spectators, and whatever the equation names is added to them. Every structure has that same count, which stay whole on the slab but are arranged anew, and its energy is taken against the layer alone, as its own search arranged it, which needn't be the lowest way. What is added can squeeze the spectators into the rest of a small cell, which can cost more than on a wide face at this coverage. Only a metal atom that is added, bare or in a complex, may bond to spectators, and not if one of its ligands is their like. Any other bond to one counts as another species, and so as another step. Whether such a layer would form, or last at a process's temperature, isn't tested here. Each reactant and product is at its lowest found, in a cell of its own with the whole layer. But Mo(acac)3* was sought by landing the free molecule, so a lower form may lie behind a barrier. A path may pass through such a form, and the values still count from the given one.", "the_layer_alone_in_rev-vdW-DF2": {"copies_by_their_bonds": {"O to 3 Mo": 15, "O to 4 Mo": 1}}, "search": "The learned potential PET-MAD began 32 scans, tried tops in 112 further arrangements of the spectators, and refined the lowest. DFT tried 3 of its lowest paths, and a lower one may exist. Moves between sites, of the spectators too, are taken to be faster than the step.", "known_errors": ["Against 15 barriers of small molecules on Ru, Rh, Ir and NiAl, derived from measurements (three are those of functionals that match molecular beams, one of them RPBE), the mean absolute error was 0.41 eV (46% of the mean size) in rev-vdW-DF2, 0.50 (55%) in r²SCAN+rVV10, 0.35 (39%) in optB88-vdW and 0.16 (18%) in RPBE. On average rev-vdW-DF2 put the 7 from the gas 0.56 eV (77%) too low, the 5 splittings on the surface 0.29 eV (31%) too low and the 3 recombinations 0.28 eV (22%) too high. In rev-vdW-DF2, 29 differences between them of over 0.2 eV (0.87 on average) were 58% off, and 86% had the right sign. So rev-vdW-DF2 missed our pass mark (0.2 eV and 25%, with differences under 50% off and 85% right in sign). RPBE met it. Trends between faces are barely tested. No measured case had a halogen, a precursor or a large ligand, or was on Mo or a silicide.", "In all 26 whole reactions that were checked against tabulated enthalpies (of metal halides, carbonyls and RuO₄), all four methods put the way from the gaseous precursor to the film too far uphill, by a mean 1.6 to 1.9 eV a molecule (47% to 57% of the mean size). Their spread doesn't show this error, and how it's shared among the steps is unknown.", "That check is of clean faces. Among spectators only two values were checked, water's binding among O on Ru and CO's barrier to burning among O on Rh (with 0.44 of a layer, against the measured 0.5), and the mean absolute error was 0.18 eV (20% of the mean size) in rev-vdW-DF2, 0.33 (37%) in r²SCAN+rVV10, 0.18 (21%) in optB88-vdW and 0.27 (30%) in RPBE. These are too few for a pass.", "A lower arrangement may exist. A fragment that is no step's reactant has seldom had such a start.", "Of 161 random states and tops on covered faces, a search twice as long from another seed found one lower by over 0.1 eV for 29 (18%), by 1.12 eV at most, and only a higher one for 25. It found one for 1 of the 2 that had none.", "In 14 random cases with no spin in the narrower cells, VASP's r²SCAN+rVV10 gave the saddles' heights over their two ends within 0.008 eV of this program's on average (1.0% of their mean size), and 0.04 eV at worst."], "outcome": "The top is a saddle that was converged on DFT's forces, with a negative curvature along its mode. DFT relaxations from its two sides gave the structures before and after it. Those could stop at 0.05 eV/Å, so either may be a shelf and no true minimum.", "top_above_the_reactants_eV": {"covered": {"rev-vdW-DF2": 0.23, "r²SCAN+rVV10": 0.22, "optB88-vdW": 0.21, "RPBE": 0.26, "range": "0.05 eV, 22% of their mean size (0.02 eV without RPBE)"}, "clean": {"rev-vdW-DF2": 1.02, "r²SCAN+rVV10": 1.27, "optB88-vdW": 0.94, "RPBE": 1.58}}, "top_above_the_free_molecule_eV": {"covered": {"rev-vdW-DF2": -4.31, "r²SCAN+rVV10": -4.51, "optB88-vdW": -4.36, "RPBE": 0.67, "range": "5.18 eV, 150% of their mean size (0.20 eV without RPBE)", "signs": "differ, but only by RPBE's"}, "clean": {"rev-vdW-DF2": -5.81, "r²SCAN+rVV10": -6.01, "optB88-vdW": -5.56, "RPBE": -0.41}}, "entrance": "PET-MAD pressed the molecule through the layer onto the slab and lifted it off in several ways, and DFT relaxed only the highest point of the lowest one or two, with the height of its centre held and springs that keep its bonds from stretching far, which can raise it. A point whose layer then moved by over 0.8 Å is passed over, so the easiest way in may be lower. It lay 3.2 Å from the slab, and at -1.13 eV against the free molecule in rev-vdW-DF2. So no clear barrier over the gas was seen, but the potential may hide one further in. The layer moved by up to 0.5 Å in that relaxation, so a point further in may lie higher.", "rates": {"about": "By transition-state theory, at kT/h over the highest in free energy of the top and the two sides, with no tunnelling, diffusion or count of equivalent paths. Where two fragments meet, a constant is per site, and is to be multiplied by both coverages. The adsorbate's atoms vibrate harmonically on a rigid slab, with imaginary modes and those under 50 cm⁻¹ raised to that, which understates the entropy of what is loosely bound. They leave out the layer's own vibrations and the entropy of its arrangements. The products apart have no energy here, so no rise to them is counted.", "°C": [200, 300, 400], "forward": {"rev-vdW-DF2_zero_point_change_to_the_top_eV": -0.04, "rev-vdW-DF2_prefactor_over_the_top_at_300_°C_per_s": "6.5e+12", "log10_rate_constant_per_s": {"rev-vdW-DF2": [10.7, 11.1, 11.4], "r²SCAN+rVV10": [10.8, 11.2, 11.4], "optB88-vdW": [10.9, 11.3, 11.5], "RPBE": [10.4, 10.8, 11.1], "range": [0.5, 0.5, 0.4], "range_without_RPBE": [0.2, 0.2, 0.1]}}, "from_the_gas": {"about": "Of an ideal gas that is trapped at every collision, and then either leaves or takes this step, on 15 sites a nm². It assumes a free way to where the path begins, which may be a ready hole in the layer, so the real chance may be orders of magnitude lower.", "collisions_per_site_and_s_at_10_Pa": [4100.0, 3700.0, 3400.0], "log10_chance_per_collision_if_the_way_in_is_free": {"rev-vdW-DF2": [0.0, 0.0, 0.0], "r²SCAN+rVV10": [0.0, 0.0, 0.0], "optB88-vdW": [0.0, 0.0, 0.0], "RPBE": [-18.1, -16.8, -15.8], "range": [18.1, 16.8, 15.8], "range_without_RPBE": [0.0, 0.0, 0.0]}}}, "in_rev-vdW-DF2": {"apart": {"Mo(acac)3*": "Mo to 4 Mo; O to 1 Mo (×4); C to 1 Mo (×2); O to 3 Mo"}, "along_the_path": {"before": {"eV_against_the_top_on_the_structures_mesh": -0.05, "parting_Mo1–O29_Å": 2.41, "bonded": "Mo to 4 Mo; O to 1 Mo (×3); C to 1 Mo (×2); O to 3 Mo; O to 2 Mo"}, "top": {"eV_against_the_top_on_the_structures_mesh": 0.0, "parting_Mo1–O29_Å": 2.89, "bonded": "Mo to 4 Mo; O to 1 Mo (×3); C to 1 Mo (×2); O to 3 Mo; O to 2 Mo"}, "after": {"eV_against_the_top_on_the_structures_mesh": -0.12, "parting_Mo1–O29_Å": 3.5, "bonded": "Mo to 4 Mo; O to 1 Mo (×3); C to 1 Mo (×2); O to 3 Mo; O to 2 Mo"}}, "at_the_top": {"bonds_to_the_slab_Å": {"Mo1–Mo(s)": [2.58, 2.69, 2.89, 2.95], "O7–Mo(s)": [2.24], "C8–Mo(s)": [2.49], "C10–Mo(s)": [2.36], "O15–Mo(s)": [2.11], "O21–Mo(s)": [2.15, 2.28, 2.36], "O29–Mo(s)": [2.19, 2.29], "O43–Mo(s)": [2.27]}, "own_bonds_Å": {"C2–C6": 1.5, "Mo1–O7": 2.08, "C6–O7": 1.34, "C6–C8": 1.4, "C8–C10": 1.46, "C10–C11": 1.52, "Mo1–O15": 2.04, "C10–O15": 1.43, "C16–C20": 1.49, "C20–O21": 1.33, "C20–C22": 1.4, "C22–C24": 1.4, "C24–C25": 1.49, "C24–O29": 1.33, "C30–C34": 1.5, "Mo1–O35": 2.08, "C34–O35": 1.29, "C34–C36": 1.4, "C36–C38": 1.4, "C38–C39": 1.49, "Mo1–O43": 2.1, "C38–O43": 1.31}, "bader_charge_e": -1.33, "bader_charges_e": {"Mo1": 1.25, "C2": 0.04, "C6": 0.57, "O7": -1.15, "C8": -0.15, "C10": 0.25, "C11": 0.03, "O15": -1.05, "C16": 0.02, "C20": 0.61, "O21": -1.17, "C22": -0.0, "C24": 0.63, "C25": 0.01, "O29": -1.2, "C30": 0.02, "C34": 0.72, "O35": -1.15, "C36": -0.03, "C38": 0.65, "C39": 0.0, "O43": -1.17}, "work_function_eV": {"the_layer_alone": 5.62, "with_it": 3.9}, "wavenumbers_cm-1": "51i 37 55 62 73 84 98 102 106 114 124 135 141 148 156 162 179 196 203 212 214 221 221 228 231 235 246 247 259 264 270 279 294 301 325 366 380 384 429 434 435 441 478 506 516 517 550 556 574 599 624 628 650 658 777 788 795 872 879 889 912 922 941 944 986 991 991 993 1003 1007 1009 1010 1010 1020 1021 1046 1140 1179 1186 1188 1237 1269 1275 1311 1326 1335 1338 1347 1348 1349 1350 1351 1404 1406 1408 1413 1414 1418 1419 1422 1424 1431 1442 1443 1458 1474 1522 1525 2910 2920 2932 2932 2933 2949 2986 2986 2999 3000 3005 3021 3043 3044 3046 3049 3067 3068 3072 3091 3115", "to_the_nearest_spectators_Å": ["H13–O(l) 2.17", "H41–O(l) 2.22", "H28–O(l) 2.31"], "structure_Å": "Mo1 0.00 0.00 1.84; C2 2.65 -2.93 3.45; H3 3.58 -2.38 3.26; H4 2.84 -4.01 3.36; H5 2.31 -2.73 4.48; C6 1.56 -2.50 2.51; O7 1.65 -1.25 2.05; C8 0.43 -3.31 2.34; H9 0.54 -4.31 2.78; C10 -0.95 -2.96 2.06; C11 -1.92 -3.60 3.05; H12 -1.68 -3.22 4.06; H13 -2.96 -3.36 2.81; H14 -1.80 -4.69 3.04; O15 -1.29 -1.58 1.90; C16 0.91 5.64 3.47; H17 0.96 5.46 4.55; H18 -0.14 5.83 3.17; H19 1.47 6.55 3.21; C20 1.43 4.48 2.70; O21 1.42 4.61 1.37; C22 1.96 3.37 3.35; H23 2.07 3.47 4.43; C24 2.49 2.19 2.80; C25 3.39 1.29 3.57; H26 3.37 1.53 4.64; H27 3.11 0.24 3.41; H28 4.42 1.42 3.20; O29 2.21 1.84 1.55; C30 0.18 0.77 6.17; H31 1.17 1.26 6.17; H32 -0.47 1.26 6.89; H33 0.35 -0.28 6.48; C34 -0.38 0.78 4.77; O35 0.36 0.20 3.88; C36 -1.62 1.38 4.52; H37 -2.15 1.78 5.38; C38 -2.25 1.54 3.28; C39 -3.60 2.17 3.22; H40 -3.96 2.42 4.23; H41 -3.59 3.09 2.62; H42 -4.32 1.48 2.76; O43 -1.70 1.18 2.14; Mo(s) 0.86 1.30 -0.22; Mo(s) 1.61 -1.27 -0.19; Mo(s) -1.87 1.17 -0.12; Mo(s) -1.08 -1.40 -0.19; Mo(s) -0.24 -3.93 0.03; Mo(s) -0.01 3.82 -0.21; Mo(s) 2.70 3.88 -0.20; Mo(s) 1.70 6.43 -0.11; Mo(s) 3.52 1.24 -0.10; O(l) -4.16 -3.08 1.02; O(l) -4.01 4.61 1.06; O(l) 4.94 2.15 1.07"}}, "notes": ["In RPBE the reactant lies above the free molecule at this structure, so barriers and rates from that state mean little there."], "run_times": ["a search for a fragment's layers with the learned potential PET-MAD (137 atoms): 3,365 s on 16 vCPUs (AMD EPYC).", "anneals by molecular dynamics, and relaxations with a learned potential, and not DFT (116 atoms): 121 s on one shared H100.", "relaxations with a learned potential, and not DFT (116 atoms): 2 s on one shared H100.", "rev-vdW-DF2 relaxation of a slab in our DFT code, 4 runs (116 atoms): 97 to 156 s each on 16 vCPUs (AMD EPYC).", "rev-vdW-DF2 single point on a slab in our DFT code, with a search for lower electronic states, 2 runs (116 atoms): 69 to 389 s each on 16 vCPUs (AMD EPYC).", "a search for a fragment's poses with the learned potential PET-MAD (143 atoms): 2,936 s on 16 vCPUs (AMD EPYC).", "a search for a step's saddles with the learned potential PET-MAD, 2 runs (143 to 159 atoms): 3,858 to 4,518 s each on 16 vCPUs (Intel Xeon).", "a search for a fragment's poses among spectators with the learned potential PET-MAD (159 atoms): 2,189 s on 16 vCPUs (Intel Xeon).", "rev-vdW-DF2 search for a saddle and its ends in our DFT code, with the learned potential PET-MAD choosing the steps (159 atoms): 3,892 s on 16 vCPUs (Intel Xeon).", "a run of our DFT code that needed more memory, 2 runs (116 to 159 atoms): 295 to 788 s each on 16 vCPUs (AMD EPYC, Intel Xeon).", "rev-vdW-DF2 single point on a slab in our DFT code, with a search for lower electronic states, 2 runs (116 to 159 atoms): 346 to 562 s each on 32 vCPUs (AMD EPYC).", "r²SCAN+rVV10 single point on a slab in our DFT code, with a search for lower electronic states, 2 runs (116 to 159 atoms): 479 to 726 s each on 16 vCPUs (AMD EPYC, Intel Xeon).", "optB88-vdW single point on a slab in our DFT code, with a search for lower electronic states, 2 runs (116 to 159 atoms): 127 to 158 s each on 16 vCPUs (AMD EPYC).", "RPBE single point on a slab in our DFT code, with a search for lower electronic states, 2 runs (116 to 159 atoms): 114 to 179 s each on 16 vCPUs (AMD EPYC, Intel Xeon).", "rev-vdW-DF2 force constants of an adsorbate by finite differences in our DFT code, 8 runs (159 atoms): 1,496 to 5,620 s each on 16 vCPUs (AMD EPYC, Intel Xeon)."]}